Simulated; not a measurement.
{"title": "CF₃• breaking the Si–O back bond of (*O)₂SiF₂, from the Si side, on amorphous SiO₂ with 4.1 F per nm², at site 2", "sort": "a radical's attack on a back bond", "process": "chemical etching, by neutral molecules or atoms in a vacuum, with no ions, light or solvent", "equation": "(*O)₂SiF₂ + CF₃(g) → (*O)SiF₂(CF₃) + *O•", "notation": "A star marks an atom that is bound to the rest of the solid, a dot a dangling bond, and (g) one molecule or atom in the gas.", "surface": "amorphous SiO₂ with 4.1 F per nm². The values are those of this slab's site 2 alone, and a glass's other sites can differ widely, even with the same formula.", "molecules": ["CF₃, trifluoromethyl radical"], "series": [{"series": "A radical breaks one of a surface atom's bonds (the surface: amorphous SiO₂ with 4.1 F per nm²; the site: 2; the bond: to *O (a back bond); the atom's end groups: F₂; the atom's bonds to the solid: 2; the atom that the radical attacks: the reacting one)", "what_changes": "the etchant", "here": "CF₃"}, {"series": "A radical breaks one of a surface atom's bonds (the etchant: CF₃; the surface: amorphous SiO₂ with 4.1 F per nm²; the site: 2; the bond: to *O (a back bond); the atom's end groups: F₂; the atom's bonds to the solid: 2)", "what_changes": "the atom that the radical attacks", "here": "the reacting one"}, {"series": "A radical breaks one of a surface atom's bonds (the etchant: CF₃; the atom's end groups: F₂; the atom's bonds to the solid: 2; the atom that the radical attacks: the reacting one; the kind of bond: one to the solid)", "what_changes": "the surface and its site", "here": "amorphous SiO₂ with 4.1 F per nm²; site 2; (*O)₂SiF₂; bond to *O (a back bond)"}, {"series": "A radical breaks one of a surface atom's bonds (the etchant: CF₃; the surface: amorphous SiO₂ with 4.1 F per nm²; the site: 2; the atom's end groups at first: F₂; the atom that the radical attacks: the reacting one; the kind of bond: one to the solid; the earlier steps' gas: HF)", "what_changes": "the number of earlier steps on that atom", "here": "0, (*O)₂SiF₂, bond to *O (a back bond)"}], "method": {"slab": "The slab was cut from a glass that the learned potential PET-MAD-S 1.6 quenched from the melt, and that r²SCAN+rVV10 relaxed to zero stress. Its lower part is held, and the cut bonds there are capped with H or OH. That potential chose which silanols to condense, and annealed the top, and r²SCAN+rVV10 then chose among several forms. F took the place of every silanol's OH, and one Si bears two. For this record DFT relaxed all but the 34 held atoms of the slab's 95 (Si₂₉H₆O₅₄F₆), in a periodic cell of 12.05 by 12.04 Å at 91° (1.45 nm²) that is 25 Å high. The cell's sides and the held atoms' places were set beforehand, with our DFT code, another plane-wave PAW code.", "dft": "Plane-wave PAW DFT in VASP 6.6.1, with a cutoff of 500 eV, the Γ point alone, Gaussian smearing of 0.01 eV and a dipole correction. Each gas is one molecule in a box, at the same cutoff. The PAW datasets are VASP's C_GW_new, F_GW_new, H_GW, O_GW_new and Si, whose projectors are applied in real space on slabs. Structures were converged on r²SCAN+rVV10's own forces, to 0.03 eV/Å unless a doubt says otherwise, by our optimiser, in which a learned potential only chooses the next point. Each energy is then a single point from a fresh start, with its total moment held at a whole number. Where a closed shell on a slab had orbitals that polarise easily, or a narrow gap, a start with opposed moments was tried too, and a triplet if that won, if the gap was narrow or, in r²SCAN+rVV10, if one atom had filled and empty levels close together. A molecule with a small gap was tried at other total moments. Other methods began from r²SCAN+rVV10's moments, and on a slab kept an open shell's total. The lowest state is given, and that search can miss a lower one. The values in HSE06-D3(BJ), rev-vdW-DF2 and RPBE are such single points on r²SCAN+rVV10's structures, and not those methods' own minima or saddles. RPBE has no dispersion term, so can put a state that dispersion binds, as it does a large adsorbed molecule, far too high. Short launches in RPBE start each run, seed its spins, and print the charges of r²SCAN+rVV10's orbitals, which they then hold still. Their energies and forces, of which VASP can warn, aren't used. HSE06's exact exchange is on VASP's coarser grid (PRECFOCK = Fast), which by an estimate puts about 1% of such cases off by 0.02 to 0.05 eV, or over 10% of a small value.", "search": "Paths were searched with the potential PET-MAD (PET-MAD-S 1.6, learned from r²SCAN without spin), with D3(BJ) added. From 2 choices of reacting atoms it relaxed 101 poses with the bonds half made, tried to climb from 8 of them to saddles, and drove the bonds from 10 other starts, and found 11 paths, repeats included. 2 of the lowest paths were then tried in DFT. The record gives one that runs downhill from the gas if there is one, and otherwise the lowest, preferring those without side reactions. Each saddle has a negative curvature in DFT, and was followed down on both sides. A lower path, or another reaction altogether, may exist. Any barrier between the gas and the path's start wasn't searched for in DFT. Beside those counts, a second search from 23 new starts, with another learned potential, offered DFT two further paths. The path that is given came from it. Paths that begin after some other reaction were refused. The lowest product was also sought by a second search, from new starts. Products with no other broken bond were also sought from every side of the bond. DFT also relaxed an adsorbed form that an earlier search had met on this surface, for this step or another. That gave the adsorbed complex. In a further try DFT led the etchant to the bond along 5 open lines, which PET-MAD had helped to choose. On a line, one of the etchant's atoms was held near points 0.2 Å apart while the rest relaxed roughly, and was then let go. Saddles were sought freely from the humps of any line that ended as asked. Of 5 starts, none gave the step's new bonds with no other change, and none took the etchant to another atom or bond.", "clusters": "A value “on a cluster” is the slab's in HSE06-D3(BJ), plus the named method's less HSE06-D3(BJ)'s on CH4F5O2Si2, which is cut from each structure around the reacting atoms, with H on its 4 cut bonds. A gas is its own cluster. Those runs are PySCF's, all-electron and scalar-relativistic (X2C), with density fitting and no counterpoise correction. The functionals are in x2c-TZVPPall with added diffuse functions, and the VV10 and rVV10 terms are evaluated on densities that were converged without them. Whatever the cluster leaves out, such as most of a molecule's binding by dispersion, stays the hybrid's. As a test of the cut, the change from r²SCAN+rVV10 to HSE06-D3(BJ) in the barrier differs by 0.07 eV between cluster and slab, or 2% of that value. In six steps of deposition, ωB97M-V's values on a cluster lay a mean 0.07 eV (6%) from its values on the whole slab in our DFT code, mostly binding more, and 0.19 eV (25%) for one adsorption.", "zero_point_terms": "They are harmonic, from the vibrations of 10 atoms at and around the reacting bonds, with all the others held. DFT's are from central differences of 0.03 Å, which soften the turning of an X–H, so that a free H₂'s or HF's reads up to about 200i cm⁻¹. "}, "known_errors": ["For five abstractions of H from silanes and germane by H or Br atoms in the gas, whose measured activation energies are 0.03 to 0.22 eV, r²SCAN+rVV10 and HSE06-D3(BJ) gave no barrier, and CCSD(T) on r²SCAN+rVV10's paths was 67% too low, so all missed our mark. The highest step of one atom's removal didn't predict the measured activation energies of eight whole etches of Si and SiO₂, and missed our mark. Three of those, all by halogens or their atoms, had a stage for which no path to a stable product was found, and the other five were off by 0.8 eV on average (about 80%). These checks, and any counts of repeated searches, are from calculations in our DFT code, another code. The quickest 26 of 28 steps that were searched afresh in both codes had the same sort of outcome, though in one a search found only a part of the path. Their r²SCAN+rVV10 barriers and other energies differed by a mean 0.018 eV (under 2%), and by at most 0.05 eV but for two reaction energies (0.13 and 0.28 eV), whose searches probably found different products. The other 2 weren't compared.", "In a random 44 steps with a whole barrier, a harder search from another seed moved that by a mean 0.04 eV (3%), and lowered no highest saddle by over 0.05 eV, but in two it found only a barrier 0.3 or 0.5 eV (5 or 48%) higher. Of eight with a partial or stray path, it lowered one by 1.05 eV (75% of those barriers' mean). Of 11 with no barrier, it gave a saddle in one. ", "Energies are electronic ones, extrapolated to no smearing, with no zero-point, thermal or entropy terms and no spin–orbit coupling. They hold for this slab and coverage, and the slab's size wasn't varied for this case.", "A radical's barrier depends on the side from which it comes, and even a harder search can miss the best side. "], "doubts": ["Semilocal DFT spreads an unpaired electron too widely, which usually lowers a radical's barriers, and can remove them."], "reacting_bonds": {"mechanism_searched": "The radical binds to the reacting Si atom, and the bond parts. An attack on the bond's other atom is another step.", "site_and_mechanism": "directly", "bonds_to_form": ["Si72–C96"], "bonds_to_break": ["Si72–O70"]}, "outcome": "One saddle was found on the path.", "values": [{"quantity": "barrier", "definition": "The energy of the saddle less that of the adsorbed complex. The path itself starts 0.20 eV above the latter, and no barrier between those two was calculated.", "eV": {"r²SCAN+rVV10": 2.87, "HSE06-D3(BJ)": 2.95, "rev-vdW-DF2": 2.63, "RPBE": 2.52, "ωB97M-V on a cluster": 2.88}, "agreement": "The slab's 3 methods with dispersion span 0.32 eV, or 11% of r²SCAN+rVV10's value.", "zero_point_term_to_add_eV": {"r²SCAN+rVV10": -0.05}}, {"quantity": "saddle's energy from the gas", "definition": "The energy of the saddle less that of the reactants apart. It's negative where the saddle lies below the gas's level.", "eV": {"r²SCAN+rVV10": 2.53, "HSE06-D3(BJ)": 2.73, "rev-vdW-DF2": 2.38, "RPBE": 2.87, "ωB97M-V on a cluster": 2.65}, "agreement": "The slab's 3 methods with dispersion agree on the sign, and span 0.35 eV, or 14% of r²SCAN+rVV10's value. RPBE, without dispersion, has the same sign as r²SCAN+rVV10.", "zero_point_term_to_add_eV": {"r²SCAN+rVV10": -0.03}}, {"quantity": "reverse barrier", "definition": "The energy of the saddle less that of the path's end.", "eV": {"r²SCAN+rVV10": 0.05, "HSE06-D3(BJ)": 0.11, "rev-vdW-DF2": -0.05, "RPBE": -0.03, "ωB97M-V on a cluster": 0.15}, "agreement": "The slab's 3 methods with dispersion disagree on the sign, and span 0.16 eV.", "zero_point_term_to_add_eV": {"r²SCAN+rVV10": -0.02}}, {"quantity": "largest rise", "definition": "Each method's own largest rise from one state to a later one, between the reactants and the products, among the states that it calculated. In r²SCAN+rVV10 it's from the adsorbed complex to the saddle.", "eV": {"r²SCAN+rVV10": 2.87, "HSE06-D3(BJ)": 2.95, "rev-vdW-DF2": 2.68, "RPBE": 2.9, "ωB97M-V on a cluster": 2.88}, "agreement": "The slab's 3 methods with dispersion span 0.27 eV, or 9% of r²SCAN+rVV10's value.", "zero_point_term_to_add_eV": {"r²SCAN+rVV10": -0.05}}, {"quantity": "adsorption energy", "definition": "The energy of the adsorbed complex less that of the reactants apart. It's negative where the gas binds, before it reacts. Only places near the reacting sites were searched.", "eV": {"r²SCAN+rVV10": -0.34, "HSE06-D3(BJ)": -0.22, "rev-vdW-DF2": -0.25, "RPBE": 0.35, "ωB97M-V on a cluster": -0.22}, "agreement": "The slab's 3 methods with dispersion agree on the sign, and span 0.12 eV, or 35% of r²SCAN+rVV10's value. RPBE, without dispersion, has the opposite sign to r²SCAN+rVV10.", "zero_point_term_to_add_eV": {"r²SCAN+rVV10": 0.02}}, {"quantity": "reaction energy", "definition": "The energy of the path's end less that of the reactants apart. It's negative where the step releases energy. The product is the minimum in which this path ends, and may not be the lowest.", "eV": {"r²SCAN+rVV10": 2.47, "HSE06-D3(BJ)": 2.62, "rev-vdW-DF2": 2.43, "RPBE": 2.9, "ωB97M-V on a cluster": 2.51}, "agreement": "The slab's 3 methods with dispersion agree on the sign, and span 0.19 eV, or 8% of r²SCAN+rVV10's value. RPBE, without dispersion, has the same sign as r²SCAN+rVV10.", "zero_point_term_to_add_eV": {"r²SCAN+rVV10": -0.01}}, {"quantity": "reaction energy to the lowest product found", "definition": "The same equation's energy, to the lowest product of a separate search over sites and conformers, which a learned potential proposed and DFT relaxed. No path to that product was calculated. This case's series take this value. Its route or site: directly. In it O60 is bonded to Si46; Si72 is bonded to F93, F92, O70 and C96; C96 is bonded to F97, F98, F99 and Si72.", "eV": {"r²SCAN+rVV10": 2.39, "HSE06-D3(BJ)": 2.36, "rev-vdW-DF2": 2.22, "RPBE": 2.15}, "agreement": "The slab's 3 methods with dispersion agree on the sign, and span 0.17 eV, or 7% of r²SCAN+rVV10's value. RPBE, without dispersion, has the same sign as r²SCAN+rVV10."}], "rate_constants": {"about": "log₁₀ of rates in s⁻¹ over one saddle at one site, by harmonic transition-state theory. Each takes its method's energies, and r²SCAN+rVV10's quantum vibrations of the atoms that the zero-point terms cover, with those under 50 cm⁻¹ raised to that. The spread is that of the methods with dispersion. It isn't the whole error, since tunnelling, other paths, anharmonic motion and the other atoms' entropy are left out. None is given where a barrier is too low for the theory, or from a molecule that the method binds by under 3kT. They haven't been checked against measurements, and aren't rates of growth or etching.", "tables": [{"of": "From the gas over the saddle. It's for a free site and an ideal gas at 1 Torr, and holds while adsorbed molecules mostly desorb again. None is given where they would mostly fill the site.", "rates": [{"celsius": 25, "log10_per_second": {"r²SCAN+rVV10": -41.5, "HSE06-D3(BJ)": -45.0, "rev-vdW-DF2": -38.9, "RPBE": -47.2, "ωB97M-V on a cluster": -43.6}, "spread_in_decades": 6.1}, {"celsius": 250, "log10_per_second": {"r²SCAN+rVV10": -23.0, "HSE06-D3(BJ)": -24.9, "rev-vdW-DF2": -21.5, "RPBE": -26.2, "ωB97M-V on a cluster": -24.2}, "spread_in_decades": 3.4}, {"celsius": 600, "log10_per_second": {"r²SCAN+rVV10": -12.9, "HSE06-D3(BJ)": -14.1, "rev-vdW-DF2": -12.0, "RPBE": -14.9, "ωB97M-V on a cluster": -13.6}, "spread_in_decades": 2.1}]}, {"of": "From the adsorbed complex over the saddle. The molecule can desorb instead, so this doesn't rank gases by how readily they react.", "rates": [{"celsius": 25, "log10_per_second": {"r²SCAN+rVV10": -35.8, "HSE06-D3(BJ)": -37.2, "rev-vdW-DF2": -31.7, "RPBE": null, "ωB97M-V on a cluster": -36.0}, "spread_in_decades": 5.5}, {"celsius": 250, "log10_per_second": {"r²SCAN+rVV10": -15.3, "HSE06-D3(BJ)": -16.1, "rev-vdW-DF2": -13.0, "RPBE": null, "ωB97M-V on a cluster": -15.4}, "spread_in_decades": 3.1}, {"celsius": 600, "log10_per_second": {"r²SCAN+rVV10": -4.4, "HSE06-D3(BJ)": null, "rev-vdW-DF2": -3.0, "RPBE": null, "ωB97M-V on a cluster": null}}]}, {"of": "Backwards from the path's end over the saddle.", "rates": [{"celsius": 25, "log10_per_second": {"r²SCAN+rVV10": 11.9, "HSE06-D3(BJ)": 10.8, "rev-vdW-DF2": null, "RPBE": null, "ωB97M-V on a cluster": 10.3}}, {"celsius": 250, "log10_per_second": {"r²SCAN+rVV10": null, "HSE06-D3(BJ)": 11.6, "rev-vdW-DF2": null, "RPBE": null, "ωB97M-V on a cluster": 11.2}}, {"celsius": 600, "log10_per_second": {"r²SCAN+rVV10": 12.3, "HSE06-D3(BJ)": 12.0, "rev-vdW-DF2": null, "RPBE": null, "ωB97M-V on a cluster": 11.8}}]}]}, "states": {"about": "All of these are r²SCAN+rVV10's, unless a key names another method. An atom's number is its place in the cell, and a bonded neighbour is any atom within about 1.3 times the sum of the covalent radii, which at a saddle can be a mere contact. Energies count from the surface before the step, with any arriving gas far away. An imaginary wavenumber is from DFT's curvature along a direction that the optimiser's model gave, so its size is roughly a lower limit. An atom's moment is that within its Voronoi cell. A slab's gap and edges are those of the whole thin slab at its k-points, surface states and underside included, so they aren't the material's own. Where a molecule has no bound empty level, its LUMO is a state of its box. The dipole is the whole cell's, and is positive where its positive end is on top. Bader's charges are from VASP's smooth valence density, in basins that critic2 found, and in tests lay up to 0.23 e from those of our DFT code (about 6% of Si's, and 10% of H's). ", "in_order": [{"state": "the surface before the step", "is": "a minimum", "lengths_Å": {"Si72–O70": 1.61}, "bonded_neighbours_Å": {"O70": "Si79 1.61, Si72 1.61", "Si72": "F92 1.56, F93 1.58, O60 1.60, O70 1.61"}, "bader_charges_e": {"O70": -1.61, "Si72": 3.27}, "gap_eV": {"r²SCAN+rVV10": 6.49, "HSE06-D3(BJ)": 7.63}, "band_edges_from_the_vacuum_eV": {"r²SCAN+rVV10": {"highest_filled": -8.84, "lowest_empty": -2.35}, "HSE06-D3(BJ)": {"highest_filled": -9.82, "lowest_empty": -2.19}}, "dipole_e_Å": -0.9, "angles_deg": {"Si72–O70–Si79": 128}}, {"state": "the arriving gas", "is": "a molecule of CF₃", "bonded_neighbours_Å": {"C96": "F97 1.32, F98 1.32, F99 1.32"}, "bader_charges_e": {"C96": 1.97}, "moments_muB": {"molecule": 1.0, "C96": 0.73}, "homo_lumo_gap_eV": {"r²SCAN+rVV10": 3.85, "HSE06-D3(BJ)": 4.78}}, {"state": "the adsorbed complex", "is": "a minimum off the path, the lowest that was found with the gas whole, which may lie at another site", "energy_eV": -0.34, "lengths_Å": {"F99–F92": 2.79, "F99–Si45": 3.4}, "bonded_neighbours_Å": {"Si45": "O59 1.61, O55 1.62, O38 1.64, O32 1.66", "F92": "Si72 1.56", "F99": "C96 1.32"}, "bader_charges_e": {"Si45": 3.24, "F92": -0.82, "F99": -0.66, "sum over the atoms from the gas": -0.01}, "moments_muB": {"cell": 1.0, "C96": 0.72}, "gap_eV": {"r²SCAN+rVV10": 3.73, "HSE06-D3(BJ)": 4.75}, "dipole_e_Å": -0.89}, {"state": "the path's start", "is": "a minimum", "energy_eV": -0.14, "lengths_Å": {"Si72–C96": 3.53, "Si72–O70": 1.61}}, {"state": "the saddle", "is": "a saddle", "energy_eV": 2.53, "lengths_Å": {"Si72–C96": 1.94, "Si72–O70": 2.15}, "angles_deg": {"O70–Si72–C96": 75}, "bonded_neighbours_Å": {"O70": "Si79 1.66, Si72 2.15", "Si72": "F93 1.58, F92 1.59, O60 1.63, O70 2.15, C96 1.94", "C96": "F99 1.34, F98 1.35, F97 1.38, Si72 1.94"}, "bader_charges_e": {"O70": -0.94, "Si72": 3.16, "C96": 1.3, "sum over the atoms from the gas": -0.65}, "moments_muB": {"cell": 1.0, "O70": 0.81}, "gap_eV": {"r²SCAN+rVV10": 1.09, "HSE06-D3(BJ)": 2.48}, "dipole_e_Å": -1.0}, {"state": "the path's end", "is": "a minimum", "energy_eV": 2.47, "lengths_Å": {"Si72–C96": 1.92, "Si72–O70": 2.67}, "bonded_neighbours_Å": {"O70": "Si79 1.65", "Si72": "F93 1.57, F92 1.58, O60 1.61, C96 1.92", "C96": "F98 1.35, F99 1.35, F97 1.37, Si72 1.92"}, "bader_charges_e": {"O70": -0.86, "Si72": 3.15, "C96": 1.27, "sum over the atoms from the gas": -0.68}, "moments_muB": {"cell": 1.0, "O70": 0.89}, "gap_eV": {"r²SCAN+rVV10": 1.77, "HSE06-D3(BJ)": 3.35}, "dipole_e_Å": -0.99}]}, "structures": {"about": "Positions in Å of the reacting groups and the atoms that hold them, with the vacuum along +z. The minima and saddles are r²SCAN+rVV10's. The slab is periodic in its plane, so two bonded atoms may be printed a cell apart.", "the path's start": "O60 7.99 5.93 13.03; O70 9.70 6.71 14.93; Si72 8.53 5.67 14.51; Si79 11.30 6.49 14.88; F92 7.35 5.77 15.53; F93 9.18 4.23 14.58; C96 9.18 5.24 17.96; F97 10.37 5.08 18.50; F98 8.75 6.49 18.12; F99 8.31 4.37 18.43", "the saddle": "O60 7.96 5.97 13.06; O70 9.65 6.93 14.53; Si72 7.92 5.67 14.66; Si79 11.24 6.52 14.82; F92 6.43 5.13 14.83; F93 8.90 4.46 14.96; C96 7.82 6.85 16.20; F97 9.04 7.12 16.78; F98 7.28 8.04 15.88; F99 7.08 6.32 17.18", "the path's end": "O60 7.87 5.94 13.04; O70 9.72 7.25 14.47; Si72 7.63 5.60 14.59; Si79 11.21 6.64 14.83; F92 6.17 5.00 14.71; F93 8.75 4.57 15.01; C96 7.51 6.93 15.98; F97 8.70 7.25 16.58; F98 6.96 8.07 15.54; F99 6.73 6.46 16.97"}, "notes_on_the_results": {"doubts": ["This is one patch of 1.5 nm² of one glass, whose sites differ from each other and from other patches'. It has strained small rings, and hollows about 5 Å deep. Its highest filled level lies at its back."]}, "run_times": ["search for the step's paths with the learned potential PET-MAD and D3(BJ) (99 atoms): 2,252 s on 16 vCPUs (AMD EPYC).", "starts for a second search with the learned potential PET-MAD and D3(BJ) (99 atoms): 340 s on 8 vCPUs (AMD EPYC).", "searches for saddles and their ends with a learned potential, and not DFT (99 atoms): 49 s on one shared H100.", "single points on a second search's paths with the learned potential PET-MAD and D3(BJ) (99 atoms): 62 s on 4 vCPUs (AMD EPYC).", "search for the lowest product with the learned potential PET-MAD and D3(BJ) (99 atoms): 267 s on 16 vCPUs (Intel Xeon).", "first guesses at the step's saddles with the learned potential PET-MAD and D3(BJ) (99 atoms): 326 s on 16 vCPUs (AMD EPYC).", "relaxations with a learned potential, and not DFT (99 atoms): 68 s on one shared H100.", "checks of the proposed structures with the learned potential PET-MAD and D3(BJ) (99 atoms): 22 s on 8 vCPUs (AMD EPYC).", "search for open lines to the bond with the learned potential PET-MAD and D3(BJ) (99 atoms): 1,780 s on 16 vCPUs (AMD EPYC).", "search for an intact product with the learned potential PET-MAD and D3(BJ) (99 atoms): 539 s on 16 vCPUs (AMD EPYC).", "single points of a molecule or a capped cluster in HSE06-D3(BJ), ωB97M-V, r²SCAN+rVV10, in a triple-zeta basis, in PySCF, 5 runs (4 to 14 atoms): 56 to 398 s each on 8 vCPUs (AMD EPYC, Intel Xeon)."]}